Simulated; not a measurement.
{"series": "Core levels after adsorption of the hydrides of group 16 on hydroxylated monoclinic ZrO₂(-111), with 4.5 bridging OH per nm²", "what_changes": "the element", "about": "These values are gathered from the members' own records, and the series may have further members that aren't given here. A pair of members is compared in the methods that have both. The methods disagree on it if two put it in opposite orders, each by more than any stated margin, and it's otherwise too close to tell if one is within that margin. Signs are counted likewise. A percentage is null where the mean size is within the margin. Agreement between methods doesn't show that they're right.", "quantities": [{"quantity": "shift of the named atom's line from the free molecule's, in eV", "methods_and_checks": ["Plane-wave PAW DFT in VASP 6.6.1, as the difference of total energies with and without a core hole, corrected on a surface for the hole's periodic images. Each functional takes the same structure, which r²SCAN+rVV10 in our DFT code relaxed, mostly from a learned potential's proposal. Each element's binding energies are tied to one measured line, so the functionals' agreement on their size shows little, and it's their changes between members that test them. The runs have a frozen core, and on our test molecules r²SCAN's 2p shifts of Al, Si, P and S were on average 6 to 7% larger than all-electron PySCF's, by up to 0.6 eV, and some metals' were off by as large a share or more. A small shift whose initial- and final-state parts nearly cancel can be off by a larger one. A member with unlike atoms of an element gives the sort that its note names. Unless the quantity names an element, that atom can be of another element from one member to the next, as the one that binds comes first. Outside metals each face has its own zero, its vacuum level, so a change of binding energy between faces includes that of their potentials, and spectra wouldn't show it as it stands. Members can differ in their site and coverage, and their own records have the known errors."], "members": [{"member": "H2O", "note": "1s of O in H2O, bonded to 2 H, and to Zr of the surface; counted from free H2O's O bonded to 2 H; its sort is unchecked against measurements", "r²SCAN": -2.31, "HSE06": -2.3, "PBEsol": -2.36}, {"member": "H2S", "note": "2p3/2 of S in H2S, bonded to 2 H, and to Zr of the surface; counted from free H2S's S bonded to 2 H; its sort is unchecked against measurements", "r²SCAN": -1.51, "HSE06": -1.44, "PBEsol": -1.59}], "agreement": {"margin": 0.1, "all methods": {"on_each_member's_sign": {"agree": 2, "disagree": 0}, "on_each_pair's_order": {"agree": 1, "disagree": 0}}, "HSE06 against r²SCAN": {"on_each_member's_sign": {"agree": 2, "disagree": 0}, "on_each_pair's_order": {"agree": 1, "disagree": 0}, "mean_difference": 0.04, "mean_absolute_difference_as_percent_of_the_mean_size": 2.1, "mean_absolute_difference_in_changes_between_members_as_percent_of_their_mean_size": 7.5}, "PBEsol against r²SCAN": {"on_each_member's_sign": {"agree": 2, "disagree": 0}, "on_each_pair's_order": {"agree": 1, "disagree": 0}, "mean_difference": -0.065, "mean_absolute_difference_as_percent_of_the_mean_size": 3.4, "mean_absolute_difference_in_changes_between_members_as_percent_of_their_mean_size": 3.8}}}, {"quantity": "shift from the substrate's own line, of a surface atom that the species has changed, in eV", "methods_and_checks": ["Plane-wave PAW DFT in VASP 6.6.1, as the difference of total energies with and without a core hole, corrected on a surface for the hole's periodic images. Each functional takes the same structure, which r²SCAN+rVV10 in our DFT code relaxed, mostly from a learned potential's proposal. Each element's binding energies are tied to one measured line, so the functionals' agreement on their size shows little, and it's their changes between members that test them. The runs have a frozen core, and on our test molecules r²SCAN's 2p shifts of Al, Si, P and S were on average 6 to 7% larger than all-electron PySCF's, by up to 0.6 eV, and some metals' were off by as large a share or more. A small shift whose initial- and final-state parts nearly cancel can be off by a larger one. A member with unlike atoms of an element gives the sort that its note names. Unless the quantity names an element, that atom can be of another element from one member to the next, as the one that binds comes first. Outside metals each face has its own zero, its vacuum level, so a change of binding energy between faces includes that of their potentials, and spectra wouldn't show it as it stands. Members can differ in their site and coverage, and their own records have the known errors."], "members": [{"member": "H2O", "note": "3d5/2 of surface Zr bonded to 6 O, and to O of the species; its sort is unchecked against measurements", "r²SCAN": 0.33, "HSE06": 0.36, "PBEsol": 0.31}, {"member": "H2S", "note": "3d5/2 of surface Zr bonded to 6 O, and to S of the species; its sort is unchecked against measurements", "r²SCAN": -0.24, "HSE06": -0.25, "PBEsol": -0.23}], "agreement": {"margin": 0.1, "all methods": {"on_each_member's_sign": {"agree": 2, "disagree": 0}, "on_each_pair's_order": {"agree": 1, "disagree": 0}}, "HSE06 against r²SCAN": {"on_each_member's_sign": {"agree": 2, "disagree": 0}, "on_each_pair's_order": {"agree": 1, "disagree": 0}, "mean_difference": 0.01, "mean_absolute_difference_as_percent_of_the_mean_size": 7.0, "mean_absolute_difference_in_changes_between_members_as_percent_of_their_mean_size": 7.0}, "PBEsol against r²SCAN": {"on_each_member's_sign": {"agree": 2, "disagree": 0}, "on_each_pair's_order": {"agree": 1, "disagree": 0}, "mean_difference": -0.005, "mean_absolute_difference_as_percent_of_the_mean_size": 5.3, "mean_absolute_difference_in_changes_between_members_as_percent_of_their_mean_size": 5.3}}}]}